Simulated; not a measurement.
{"formula": "Mn2V2O7", "space_group": "C2/m", "property": "magnetic ordering temperature, exchange couplings and magnons", "method": {"name": "r²SCAN+U (U = 1.7 eV on Mn and 1 eV on V) fit to collinear orders' energies, with a classical Monte Carlo", "program": "The DFT code and UppASD 6.0.2", "known_error": "On oxides and fluorides with a U it was mostly too low, and came within a quarter of the measured ordering temperature for 7 of 9 in our first test but only 1 of 11 in a second, where it gave 0.1 to 2 times the measured one, and it was far too high for a ferromagnetic iodide."}, "notes": ["The couplings are from the energies of collinear orders, with the relaxed crystal held. 20 runs were made, in cells of up to 22 atoms. The k-meshes have 36 to 80 points.", "The Curie–Weiss temperature is much rougher than an ordering temperature, and can have the wrong sign where couplings compete.", "A coupling's neighbours are the number of such pairs that an atom of its first site has, on average.", "With the same couplings, quantum spins S would have mean-field and Curie–Weiss temperatures (S + 1)/S times as large as these classical ones.", "With a U the couplings and magnons may still be too strong. Classical spins order too low, which can hide that in the temperature.", "The remaining notes are on the crystal's structure and ground state.", "In our tests on oxides of divalent Mn or Ni, the gap in r²SCAN with a U was mostly too narrow, by up to 1.8 eV.", "r²SCAN+U can choose the wrong magnetic order, or give one to a crystal that really has none."], "structure": {"cell": {"a": 6.584, "b": 8.742, "c": 4.983, "beta": 102.82}, "sites": [["Mn", "4g", 0, 0.311, 0], ["V", "4i", 0.2394, 0, 0.4013], ["O", "2c", 0, 0, 0.5], ["O", "4i", 0.4134, 0, 0.7189], ["O", "8j", 0.2324, 0.1624, 0.21]], "relaxed_in": "r²SCAN+U (U = 1.7 eV on Mn and 1 eV on V)", "starting_structure": "a measured one from the Crystallography Open Database"}, "values": {"curie_temperature_K": 43, "mean_field_temperature_K": 80, "curie_weiss_temperature_K": 80, "model_keeps_the_order": true, "magnon_bandwidth_meV": 15, "spin_wave_stiffness_meV_Å2": 13, "exchange_stiffness_pJ_per_m": 0.36, "mean_spins_with_what_they_induce_μB": {"Mn": 5.0}, "chief_couplings": [{"pair": "Mn–Mn", "distance_Å": 3.3, "neighbours": 1, "J_meV": 1.73}, {"pair": "Mn–Mn", "distance_Å": 3.46, "neighbours": 2, "J_meV": 7.47}, {"pair": "Mn–Mn", "distance_Å": 4.98, "neighbours": 2, "J_meV": 0.42}, {"pair": "Mn–Mn", "distance_Å": 5.43, "neighbours": 1, "J_meV": 0.71}, {"pair": "Mn–Mn", "distance_Å": 5.43, "neighbours": 2, "J_meV": -0.41}, {"pair": "Mn–Mn", "distance_Å": 5.47, "neighbours": 4, "J_meV": 0.68}, {"pair": "Mn–Mn", "distance_Å": 5.98, "neighbours": 2, "J_meV": 0.44}, {"pair": "Mn–Mn", "distance_Å": 6.58, "neighbours": 2, "J_meV": 0.03}, {"pair": "Mn–Mn", "distance_Å": 6.89, "neighbours": 4, "J_meV": 0.07}, {"pair": "Mn–Mn", "distance_Å": 7.32, "neighbours": 2, "J_meV": 0.05}, {"pair": "Mn–Mn", "distance_Å": 7.37, "neighbours": 2, "J_meV": -0.37}]}, "ground_state": {"method": "r²SCAN+U", "program": "dft", "energy_above_hull_meV_per_atom": 0, "magnetic_order": "ferromagnetic"}, "notes_on_the_results": {"notes": ["They are fitted to E = −Σ J e·e over pairs of unit vectors, so a positive J favours parallel spins. There are 11 couplings, out to 7.4 Å, which take in those of longer bonds. The fit has no separate term for one bond within that reach. The fit misses the energies by 0.02 meV per spin, where those energies span 19 meV per spin.", "All of one atom's couplings add up to: Mn +20.7 meV.", "In the model this order is stable against every small turn, so no spiral, canting or other order lies lower.", "The magnons are from linear spin-wave theory without anisotropy. Their stiffness is the geometric mean of three principal values that run from 2.5 to 39 meV Å²."]}, "run_times": {"this_property": ["r²SCAN+U single point, 10 runs (spin-polarised): from 16 s (11 atoms, 80 k-points) to 42 s (22 atoms, 36 k-points) on 4 vCPUs (AMD EPYC), summing to 4.1 min.", "r²SCAN+U single point, 10 runs (22 atoms, spin-polarised): from 9 s (45 k-points) to 26 s (48 k-points) on 16 vCPUs (AMD EPYC), summing to 2.6 min.", "UppASD, classical Heisenberg Monte Carlo temperature scan with the model's ground state and spin waves (2 spins and 24 couplings per cell, supercells of some thousands of spins): 23 s on 16 vCPUs (AMD EPYC).", "Together these used 64 vCPU-minutes."]}}